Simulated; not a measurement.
{"formula": "Cu3ZnV4O14", "space_group": "P1", "property": "electric field gradients and quadrupole couplings", "method": {"name": "r²SCAN+U (U = 3 eV on Cu and 1 eV on V)", "program": "dft", "known_error": "In our tests on 74 crystals, none a known magnet or with a U, 83 quadrupole couplings lay typically 10% from the measured ones, but small ones can be far off, and in four salts with nearly degenerate d orbitals Fe's Mössbauer splittings were mostly 1.6 to 3 times too large."}, "notes": ["The gradients are for atoms at rest. Vzz is the tensor's principal value of largest size. A coupling is the size of eQVzz/h, for the isotope's tabulated quadrupole moment Q (Stone, IAEA, INDC(NDS)-0833, 2021). A site's number counts its element's sites in the structure's order.", "The gradients are those of the magnetic state, whose order, uneven filling of the orbitals or slight distortion can give a site a gradient or an asymmetry that the structure's symmetry forbids. Where it makes a site's atoms differ, the largest is given. An NQR line leaves out the hyperfine field of that order, which would split it.", "The remaining notes are on the crystal's structure and ground state.", "In our tests on ten oxides and oxychlorides of divalent Cu, the gap in r²SCAN with a U missed measured ones by 0.4 eV on average, and was from 1.0 too narrow to 0.4 too wide.", "r²SCAN+U can choose the wrong magnetic order, or give one to a crystal that really has none."], "caution": "Some of these results are doubtful; see the notes after them.", "values": {"sites": {"Cu1": {"Vzz_1e21_V_per_m2": -18.5, "asymmetry": 0.58, "Vzz_axis": "at 76° to its shortest bond (to O)", "isotope": "63Cu", "quadrupole_coupling_size_MHz": 98.2, "highest_NQR_line_MHz": 51.8}, "Cu2": {"Vzz_1e21_V_per_m2": -17.4, "asymmetry": 0.52, "Vzz_axis": "at 77° to its shortest bond (to O)", "isotope": "63Cu", "quadrupole_coupling_size_MHz": 92.4, "highest_NQR_line_MHz": 48.3}, "Cu3": {"Vzz_1e21_V_per_m2": -17.4, "asymmetry": 0.61, "Vzz_axis": "at 86° to its shortest bond (to O)", "isotope": "63Cu", "quadrupole_coupling_size_MHz": 92.8, "highest_NQR_line_MHz": 49.2}, "Zn": {"Vzz_1e21_V_per_m2": 3.84, "asymmetry": 0.27, "isotope": "67Zn", "quadrupole_coupling_size_MHz": 11.3, "highest_NQR_line_MHz": 3.35}, "V1": {"Vzz_1e21_V_per_m2": 3.02, "asymmetry": 0.65, "isotope": "51V", "quadrupole_coupling_size_MHz": 3.8, "highest_NQR_line_MHz": 0.778}, "V2": {"Vzz_1e21_V_per_m2": 3.26, "asymmetry": 0.32, "isotope": "51V", "quadrupole_coupling_size_MHz": 4.09, "highest_NQR_line_MHz": 0.868}, "V3": {"Vzz_1e21_V_per_m2": 3.73, "asymmetry": 0.17, "isotope": "51V", "quadrupole_coupling_size_MHz": 4.69, "highest_NQR_line_MHz": 1.0}, "V4": {"Vzz_1e21_V_per_m2": 3.71, "asymmetry": 0.28, "isotope": "51V", "quadrupole_coupling_size_MHz": 4.67, "highest_NQR_line_MHz": 0.992}, "O1": {"Vzz_1e21_V_per_m2": 4.6, "asymmetry": 0.75, "isotope": "17O", "quadrupole_coupling_size_MHz": 2.85, "highest_NQR_line_MHz": 0.785}, "O2": {"Vzz_1e21_V_per_m2": -6.19, "asymmetry": 0.26, "isotope": "17O", "quadrupole_coupling_size_MHz": 3.83, "highest_NQR_line_MHz": 1.13}, "O3": {"Vzz_1e21_V_per_m2": 4.31, "asymmetry": 0.86, "isotope": "17O", "quadrupole_coupling_size_MHz": 2.67, "highest_NQR_line_MHz": 0.723}, "O4": {"Vzz_1e21_V_per_m2": 3.65, "asymmetry": 0.23, "isotope": "17O", "quadrupole_coupling_size_MHz": 2.26, "highest_NQR_line_MHz": 0.671}, "O5": {"Vzz_1e21_V_per_m2": -4.2, "asymmetry": 0.48, "isotope": "17O", "quadrupole_coupling_size_MHz": 2.6, "highest_NQR_line_MHz": 0.749}, "O6": {"Vzz_1e21_V_per_m2": -4.49, "asymmetry": 0.31, "isotope": "17O", "quadrupole_coupling_size_MHz": 2.78, "highest_NQR_line_MHz": 0.819}, "O7": {"Vzz_1e21_V_per_m2": 3.87, "asymmetry": 0.29, "isotope": "17O", "quadrupole_coupling_size_MHz": 2.4, "highest_NQR_line_MHz": 0.707}, "O8": {"Vzz_1e21_V_per_m2": 3.58, "asymmetry": 0.73, "isotope": "17O", "quadrupole_coupling_size_MHz": 2.22, "highest_NQR_line_MHz": 0.613}, "O9": {"Vzz_1e21_V_per_m2": -4.82, "asymmetry": 0.41, "isotope": "17O", "quadrupole_coupling_size_MHz": 2.99, "highest_NQR_line_MHz": 0.868}, "O10": {"Vzz_1e21_V_per_m2": 4.38, "asymmetry": 0.79, "isotope": "17O", "quadrupole_coupling_size_MHz": 2.71, "highest_NQR_line_MHz": 0.744}, "O11": {"Vzz_1e21_V_per_m2": -5.46, "asymmetry": 0.67, "isotope": "17O", "quadrupole_coupling_size_MHz": 3.38, "highest_NQR_line_MHz": 0.943}, "O12": {"Vzz_1e21_V_per_m2": -4.03, "asymmetry": 0.66, "isotope": "17O", "quadrupole_coupling_size_MHz": 2.49, "highest_NQR_line_MHz": 0.698}, "O13": {"Vzz_1e21_V_per_m2": -3.58, "asymmetry": 0.94, "isotope": "17O", "quadrupole_coupling_size_MHz": 2.21, "highest_NQR_line_MHz": 0.591}, "O14": {"Vzz_1e21_V_per_m2": -5.77, "asymmetry": 0.62, "isotope": "17O", "quadrupole_coupling_size_MHz": 3.57, "highest_NQR_line_MHz": 1.0}}}, "structure": {"cell": {"a": 5.518, "b": 5.606, "c": 10.113, "alpha": 104.18, "beta": 103.31, "gamma": 93.01}, "sites": [["Cu", "1a", 0, 0, 0], ["Cu", "1a", 0.1501, 0.8484, 0.5002], ["Cu", "1a", 0.6236, 0.6119, 0.5288], ["Zn", "1a", 0.7957, 0.4948, 0.036], ["V", "1a", 0.3804, 0.7697, 0.2226], ["V", "1a", 0.3826, 0.6803, 0.8003], ["V", "1a", 0.8471, 0.2301, 0.303], ["V", "1a", 0.9337, 0.2273, 0.7266], ["O", "1a", 0.0431, 0.0716, 0.3877], ["O", "1a", 0.086, 0.7648, 0.1167], ["O", "1a", 0.2057, 0.8684, 0.8773], ["O", "1a", 0.2455, 0.3696, 0.7665], ["O", "1a", 0.3722, 0.7101, 0.3821], ["O", "1a", 0.3945, 0.7419, 0.6405], ["O", "1a", 0.5404, 0.0666, 0.2552], ["O", "1a", 0.5303, 0.5614, 0.1378], ["O", "1a", 0.6687, 0.7137, 0.91], ["O", "1a", 0.7429, 0.3962, 0.647], ["O", "1a", 0.8474, 0.5155, 0.409], ["O", "1a", 0.8608, 0.2183, 0.8847], ["O", "1a", 0.9308, 0.2539, 0.1519], ["O", "1a", 0.9165, 0.942, 0.6159]], "relaxed_in": "r²SCAN+U (U = 3 eV on Cu and 1 eV on V)", "starting_structure": "a calculated one from the Materials Project"}, "ground_state": {"method": "r²SCAN+U", "program": "dft", "energy_above_hull_meV_per_atom": 1, "magnetic_order": "ferrimagnetic", "kind_of_order_is_decided_in_this_method": false}, "notes_on_the_results": {"notes": ["By Löwdin's projections, Cu1's d orbitals hold 9.21 electrons, and dxy + dx²−y² − (dxz + dyz)/2 − dz² is −0.67, with z along the axis of Vzz; Cu2's d orbitals hold 9.21 electrons, and dxy + dx²−y² − (dxz + dyz)/2 − dz² is −0.67, with z along the axis of Vzz; Cu3's d orbitals hold 9.21 electrons, and dxy + dx²−y² − (dxz + dyz)/2 − dz² is −0.66, with z along the axis of Vzz. These counts move charge from anions to cations, so they compare only between sites with like neighbours, and to about 0.03 electron. A positive imbalance makes Vzz more positive, but uneven p orbitals, which aren't counted, often outweigh it.", "Where the asymmetry is near 1, Vzz's sign and axis say little.", "The remaining notes are on the crystal's structure and ground state.", "The magnetic order is undecided, since the lowest states are too close to rank with confidence.", "The gap depends on the order: in r²SCAN+U and on the same k-points, another state, with opposed spins and no net moment, has a gap that is 0.07 eV wider.", "The electrons with a U may settle in several states, and this is the lowest that a search found in this cell."]}, "run_times": {"this_property": ["r²SCAN+U single point with electric field gradients (22 atoms, 192 k-points, spin-polarised): 2.1 min on 16 vCPUs (AMD EPYC).", "r²SCAN+U single point (22 atoms, 192 k-points, spin-polarised): 2.9 min on 16 vCPUs (AMD EPYC).", "Together these used 79 vCPU-minutes."]}}